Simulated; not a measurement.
{"formula": "Mg3B7O13S", "space_group": "I-4c2", "property": "electric field gradients and quadrupole couplings", "method": {"name": "r²SCAN", "program": "dft", "known_error": "In our tests on 74 crystals, none a known magnet or with a U, 83 quadrupole couplings lay typically 10% from the measured ones, but small ones can be far off, and in four salts with nearly degenerate d orbitals Fe's Mössbauer splittings were mostly 1.6 to 3 times too large."}, "notes": ["The gradients are for atoms at rest. Vzz is the tensor's principal value of largest size. A coupling is the size of eQVzz/h, for the isotope's tabulated quadrupole moment Q (Stone, IAEA, INDC(NDS)-0833, 2021). A site's number counts its element's sites in the structure's order.", "The gradients are those of the magnetic state, whose order, uneven filling of the orbitals or slight distortion can give a site a gradient or an asymmetry that the structure's symmetry forbids. Where it makes a site's atoms differ, the largest is given. An NQR line leaves out the hyperfine field of that order, which would split it.", "The remaining notes are on the crystal's structure and ground state.", "Where the moments lie on non-metals, the gap in r²SCAN can be far narrower than a hybrid functional's.", "r²SCAN can choose the wrong magnetic order, or give one to a crystal that really has none."], "caution": "Some of these results are doubtful; see the notes after them.", "structure": {"cell": {"a": 8.525, "c": 12.045}, "sites": [["Mg", "4b", 0, 0, 0], ["Mg", "8e", 0.2205, 0.2205, 0.25], ["B", "4c", 0, 0.5, 0.25], ["B", "8h", 0.249, 0.749, 0], ["B", "16i", 0.0018, 0.339, 0.9197], ["O", "4d", 0, 0.5, 0], ["O", "16i", 0.0798, 0.3818, 0.8187], ["O", "16i", 0.0839, 0.2212, 0.9804], ["O", "16i", 0.1591, 0.2996, 0.4021], ["S", "4a", 0, 0, 0.25]], "relaxed_in": "r²SCAN", "starting_structure": "a calculated one from the Open Quantum Materials Database"}, "values": {"sites": {"Mg1": {"Vzz_1e21_V_per_m2": 3.8, "asymmetry": 0.0, "isotope": "25Mg", "quadrupole_coupling_size_MHz": 18.3, "highest_NQR_line_MHz": 5.49}, "Mg2": {"Vzz_1e21_V_per_m2": 2.89, "asymmetry": 0.68, "isotope": "25Mg", "quadrupole_coupling_size_MHz": 13.9, "highest_NQR_line_MHz": 3.88}, "B1": {"Vzz_1e21_V_per_m2": -0.044, "asymmetry": 0.0, "Vzz_axis": "along c", "isotope": "11B", "quadrupole_coupling_size_MHz": 0.043, "highest_NQR_line_MHz": 0.021}, "B2": {"Vzz_1e21_V_per_m2": -0.072, "asymmetry": 0.59, "Vzz_axis": "at right angles to c", "isotope": "11B", "quadrupole_coupling_size_MHz": 0.071, "highest_NQR_line_MHz": 0.037}, "B3": {"Vzz_1e21_V_per_m2": 1.4, "asymmetry": 0.04, "Vzz_axis": "at 74° to its shortest bond (to O)", "isotope": "11B", "quadrupole_coupling_size_MHz": 1.38, "highest_NQR_line_MHz": 0.688}, "O1": {"Vzz_1e21_V_per_m2": -0.54, "asymmetry": 0.73, "isotope": "17O", "quadrupole_coupling_size_MHz": 0.332, "highest_NQR_line_MHz": 0.092}, "O2": {"Vzz_1e21_V_per_m2": -8.73, "asymmetry": 0.75, "isotope": "17O", "quadrupole_coupling_size_MHz": 5.4, "highest_NQR_line_MHz": 1.49}, "O3": {"Vzz_1e21_V_per_m2": -8.86, "asymmetry": 0.8, "isotope": "17O", "quadrupole_coupling_size_MHz": 5.48, "highest_NQR_line_MHz": 1.5}, "O4": {"Vzz_1e21_V_per_m2": -8.89, "asymmetry": 0.82, "isotope": "17O", "quadrupole_coupling_size_MHz": 5.5, "highest_NQR_line_MHz": 1.5}, "S": {"Vzz_1e21_V_per_m2": 29.4, "asymmetry": 0.12, "isotope": "33S", "quadrupole_coupling_size_MHz": 49.4, "highest_NQR_line_MHz": 24.7}}}, "ground_state": {"method": "r²SCAN", "program": "dft", "energy_above_hull_meV_per_atom": 43, "magnetic_order": "ferromagnetic", "kind_of_order_is_decided_in_this_method": false}, "notes_on_the_results": {"notes": ["By Löwdin's projections, B1's p orbital along the axis of Vzz holds 0.57 electrons, and the two across it 0.60 each on average; B2's p orbital along the axis of Vzz holds 0.57 electrons, and the two across it 0.60 each on average; B3's p orbital along the axis of Vzz holds 0.57 electrons, and the two across it 0.60 each on average. These counts move charge from anions to cations, so they compare only between sites with like neighbours, and to about 0.03 electron. In our tests an imbalance of under 0.2 electron followed the gradient poorly.", "Where the asymmetry is near 1, Vzz's sign and axis say little.", "The remaining notes are on the crystal's structure and ground state.", "The crystal's relaxation began in space group F-43c with 48 atoms in the primitive cell, and didn't keep that symmetry.", "The magnetic order is undecided, since the lowest states are too close to rank with confidence.", "The gap depends on the order: in r²SCAN and on the same k-points, another state, with opposed spins and no net moment, has a gap that is 0.10 eV wider."]}, "run_times": {"this_property": ["r²SCAN single point with electric field gradients (96 atoms, 75 k-points, spin-polarised): 2.4 min on 16 vCPUs (AMD EPYC).", "r²SCAN single point (96 atoms, 75 k-points, spin-polarised): 3.1 min on 16 vCPUs (AMD EPYC).", "Together these used 87 vCPU-minutes."]}}